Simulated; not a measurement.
{"formula": "Ba2Mg16Al", "space_group": "R3m", "property": "plasma frequency and Fermi velocity", "method": {"name": "r²SCAN", "program": "The DFT code and BoltzTraP2 26.3.1", "known_error": "In our tests on 28 metals, its plasma frequencies missed the measured ones by 13% in the median and were mostly too high, most of all in the magnets Fe and FeSn, at 1.7 and 2.6 times the measured."}, "notes": ["BoltzTraP2 interpolated the bands from 2891 irreducible k-points. The sums over the Fermi surface are at 300 K, without spin–orbit coupling. The plasma frequency is Drude's, unscreened. All electrons are taken to have one mean free path λ, which isn't calculated. Correlations that make electrons heavier are left out."], "values": {"plasma_frequency_eV": 2.88, "rms_fermi_velocity_1e5_m_per_s": 4.35, "resistivity_times_mean_free_path_1e-16_ohm_m2": 28.2, "lowest_plasma_frequency_eV": 2.82, "highest_plasma_frequency_eV": 2.99, "resistivity_times_mean_free_path_along_best_axis_1e-16_ohm_m2": 26.1, "resistivity_times_mean_free_path_along_worst_axis_1e-16_ohm_m2": 29.5}, "structure": {"cell": {"a": 10.536, "c": 15.479}, "sites": [["Ba", "3a", 0, 0, 0], ["Ba", "3a", 0, 0, 0.3295], ["Mg", "3a", 0, 0, 0.5765], ["Mg", "9b", 0.1673, 0.8327, 0.1532], ["Mg", "9b", 0.1647, 0.8353, 0.8439], ["Mg", "9b", 0.1685, 0.8315, 0.4989], ["Mg", "18c", 0.0001, 0.2901, 0.6657], ["Al", "3a", 0, 0, 0.7652]], "relaxed_in": "r²SCAN", "starting_structure": "a calculated one from the Alexandria database"}, "ground_state": {"method": "r²SCAN", "program": "dft", "energy_above_hull_meV_per_atom": 14, "magnetic_order": "none"}, "notes_on_the_results": {"notes": ["The plasma frequency is 2.82 eV in the ab plane and 2.99 along c, with a root mean square of 2.88. On their own k-mesh, these sums have 0.44 states per eV and atom at the Fermi level.", "The resistivity times λ is 29.5 × 10⁻¹⁶ Ω m² in the ab plane and 26.1 along c, with a harmonic mean of 28.2."]}, "run_times": {"this_property": ["r²SCAN single point with band energies, 12 runs (19 atoms, 108 k-points): from 14 s (bands at 26 k-points) to 2.8 min (bands at 1,446 k-points) on 16 vCPUs (AMD EPYC), summing to 16 min.", "BoltzTraP2, band interpolation and Boltzmann transport, 6 runs (19 atoms, 6 bands): from 2 s (26 irreducible k-points) to 61 s (2,891 irreducible k-points) on 4 vCPUs (AMD EPYC), summing to 79 s.", "Together these used 4.3 vCPU-hours."]}}